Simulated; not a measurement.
{"material": "amorphous SiO₂/largely crystalline HfO₂ with an oxide layer of 75% Nb and 25% Dy", "family": "dipole layers between amorphous silica and largely crystalline hafnia", "design": {"dopant": "Dy", "codopant": "Nb", "share": 75}, "added_cations_1e14_per_cm2": {"Dy": 1.81, "Nb": 5.44}, "method": "Learned potentials made this structure. NEP89 quenched the two films, and PET-MAD relaxed them, and then, with every mass set to 25 u, melted the middle of the stack at 5000 K, held it at 3200 K for 4.5 ps, cooled it to 1400 K in 9 ps and then to 100 K, and relaxed it. r²SCAN in our DFT code at 500 eV (PAW, Γ point, dipole correction) then relaxed it for up to 12 steps, towards 0.12 eV/Å. Atoms tagged 0 stayed where the potentials put them, and those tagged 2 moved as one body. The undoped stacks' and crystalline oxides' values were calculated beforehand in our DFT code, with the same PAW files. A threshold shift is the vacuum step of a blank, which is the same stack with a layer of HfO₂, less this stack's. The learned potential is poor for open 4f shells, so it melted Y in place of Dy, and only the DFT relaxation tells the two apart. There Dy is trivalent, with its 4f electrons held in the core, so their levels are left out of the gap.", "check_against_measurements": "This method missed its check: for six elements, differences between mean shifts were 0.32 V off, where 0.25 was allowed and predicting no change gives 0.44. That supports a large change's direction, and not its size. The other quantities are unchecked. Measured with Dy alone, in other stacks: about −0.25 V from a 1 nm cap, of which an unknown share reached the interface (Van Elshocht et al., Journal of Vacuum Science and Technology B 27, 209, 2009). No measured shift was compared for Nb.", "limits": "There is no silicon channel, gate metal or fixed charge, and the layer was put at the interface by hand. The potentials have no explicit long-range electrostatics. PET-MAD's energies favour large dipoles more than r²SCAN's do, so it probably exaggerates differences between layers. The slab's free faces can set its gap. The melt's height is fixed by an assumed volume for each oxide, which the added thickness mostly repeats.", "note": "This is one small glass. Its step scatters from glass to glass by 0.6 to 1.2 V, depending on the layer, so only the mean of many is a prediction. A state's shares are as our DFT code divides it among the atoms, and another division would give other shares.", "caution": "Some of these results are doubtful; see the notes after them.", "zero_of_the_shifts": "The blank only adds HfO₂ to HfO₂, which should shift nothing, yet its vacuum step lies 0.26 ± 0.05 V from that of the stack with no layer, for an unknown cause. So the zero of these shifts is unsure by about that much, and those from the blank were mostly more negative than the measured ones. This layer's mean shift is negative from the blank and positive from the stack with no layer, so the calculation doesn't show which way it moves a threshold.", "threshold_shift_of_all_cells_V": {"mean": -0.151, "standard_error": 0.07, "cells": 128, "mean_from_the_stack_with_no_layer": 0.113}, "r2SCAN": {"vacuum_step_hafnia_less_silica_eV": -2.531, "slab_gap_eV": 2.534, "highest_filled_state_shares": {"O": 0.95, "Si": 0.03, "Hf": 0.0, "Nb": 0.0, "Dy": 0.02}, "lowest_empty_state_shares": {"O": 0.32, "Si": 0.0, "Hf": 0.04, "Nb": 0.64, "Dy": 0.0}, "threshold_shift_V": 1.301, "largest_force_left_eV_per_angstrom": 0.362, "dopants": {"Dy": {"effective_coordination_number": 5.3, "oxygen_bond_angstrom": 2.25, "share_of_its_oxygens_on_Si": 0.3, "share_of_its_oxygens_on_Hf": 0.3}, "Nb": {"effective_coordination_number": 4.57, "oxygen_bond_angstrom": 1.911, "share_of_its_oxygens_on_Si": 0.04, "share_of_its_oxygens_on_Hf": 0.57}}, "Si_O_Si_bridges": 46, "oxygens_on_one_Si": 4, "O_O_bonds": 0}, "structure_from_the_learned_potentials": {"cell_angstrom": [10.5, 10.5, 30.0], "elements": "O Si O O Si Si O O O O O Si O Si O Si O O Si O O O O Si Si O Si O Si O Si O O O Si Si O O Si O O O Si O Si O Si Si Si O O O Si Si O O O Si O O O O O O O Si O O O O O O O O O Hf Hf O O O O O O O O Hf O O O O O O O Hf O O O O O O Hf Hf O O O O Hf O Hf Hf O O O Hf Hf O O O O Hf O O O Hf O Hf O O O Hf Hf Hf O Hf O Hf O Hf Hf Hf Hf O O Hf O O Nb O O O O Nb O Nb Nb O O O O O O O O Nb Dy Dy O O O Nb", "tags": "10000011001001100010110110111100101010111001000100110000111000100000101021221112222212211222121221111221111112211112122111212222222222111122111111111111111111111111111111", "positions_angstrom": [[8.615, 9.247, 9.748], [5.124, 1.172, 6.373], [5.323, 3.706, 8.711], [8.865, 1.651, 6.075], [7.66, 2.62, 6.594], [10.136, 1.412, 7.046], [8.104, 1.135, 12.435], [3.847, 0.553, 10.538], [8.237, 4.099, 6.342], [4.528, 6.225, 8.717], [9.962, 8.938, 11.95], [8.641, 9.618, 8.202], [7.549, 8.554, 5.351], [3.886, 1.176, 12.08], [3.286, 2.68, 12.014], [0.167, 6.698, 8.737], [8.772, 8.165, 7.5], [3.753, 8.69, 9.178], [2.925, 10.049, 9.625], [9.89, 0.076, 7.924], [9.841, 4.141, 10.369], [5.429, 1.292, 12.647], [0.75, 8.021, 7.94], [9.112, 8.183, 10.866], [0.946, 9.579, 12.087], [2.434, 0.303, 8.236], [6.362, 8.425, 11.478], [7.81, 7.688, 11.711], [2.395, 3.597, 11.052], [3.332, 4.486, 10.122], [5.025, 7.752, 8.761], [9.002, 6.321, 5.532], [6.416, 1.965, 10.418], [10.246, 2.674, 8.074], [9.659, 1.463, 12.081], [6.013, 2.256, 8.907], [0.404, 0.566, 12.588], [3.163, 4.462, 7.313], [10.405, 2.759, 9.677], [1.412, 4.562, 11.928], [6.557, 9.986, 11.146], [3.552, 1.296, 5.992], [1.809, 5.321, 7.011], [3.117, 0.235, 13.083], [9.44, 5.14, 6.56], [1.423, 5.681, 8.564], [2.34, 0.419, 6.626], [10.306, 4.332, 11.93], [8.935, 7.883, 5.892], [7.305, 10.165, 7.478], [1.661, 9.675, 10.594], [9.952, 2.944, 12.69], [4.047, 4.688, 8.705], [1.264, 8.144, 6.391], [5.156, 1.198, 8.01], [0.493, 4.634, 6.291], [5.978, 7.783, 10.044], [6.679, 0.986, 11.677], [9.665, 1.537, 10.439], [9.471, 5.82, 8.038], [0.996, 1.225, 6.221], [10.416, 8.448, 5.488], [9.543, 5.481, 12.787], [2.024, 6.709, 6.145], [6.22, 2.295, 5.882], [6.49, 9.203, 6.43], [7.465, 2.416, 8.198], [5.609, 8.139, 7.285], [10.086, 7.069, 10.182], [2.268, 9.375, 6.104], [1.48, 2.674, 10.068], [5.518, 10.246, 5.695], [4.452, 5.04, 24.599], [5.591, 4.988, 20.906], [6.937, 10.289, 22.832], [8.412, 3.29, 24.218], [9.549, 6.719, 20.487], [5.54, 8.446, 20.813], [5.999, 2.961, 16.184], [1.687, 3.286, 22.833], [4.454, 8.538, 24.596], [6.934, 3.291, 22.836], [9.659, 3.298, 22.631], [4.455, 1.539, 24.596], [7.853, 7.09, 19.446], [5.822, 5.04, 23.126], [4.412, 10.292, 22.639], [9.344, 1.83, 16.516], [8.252, 10.213, 14.986], [1.687, 6.786, 22.835], [2.012, 1.534, 24.646], [9.707, 1.542, 24.585], [0.404, 1.567, 21.007], [0.573, 5.037, 23.118], [4.416, 8.534, 17.843], [7.266, 8.541, 24.647], [2.011, 5.034, 24.648], [3.48, 1.716, 16.726], [0.16, 6.423, 18.739], [5.576, 1.67, 21.018], [1.647, 4.961, 19.403], [0.576, 8.536, 23.116], [4.408, 6.792, 22.64], [0.368, 3.345, 19.033], [8.381, 4.964, 20.677], [3.022, 4.985, 20.877], [6.954, 5.142, 19.259], [2.987, 8.461, 20.72], [6.412, 8.549, 18.838], [0.577, 1.536, 23.115], [7.267, 1.539, 24.646], [2.736, 0.03, 18.751], [7.845, 9.916, 19.593], [9.593, 10.376, 20.489], [4.202, 3.273, 20.585], [2.012, 8.538, 24.646], [7.446, 6.616, 14.583], [6.936, 6.789, 22.836], [1.689, 10.287, 22.83], [0.438, 7.404, 17.004], [4.988, 10.023, 15.556], [2.41, 9.593, 16.007], [9.705, 5.042, 24.592], [9.45, 3.226, 20.509], [9.707, 8.538, 24.587], [8.413, 6.788, 24.22], [4.407, 3.295, 22.641], [9.659, 6.791, 22.631], [7.265, 5.039, 24.649], [3.157, 3.286, 24.225], [8.413, 10.288, 24.216], [5.824, 1.539, 23.125], [9.662, 10.29, 22.631], [3.159, 10.286, 24.222], [7.287, 8.962, 17.067], [6.897, 1.312, 19.515], [5.488, 3.233, 18.876], [4.09, 6.828, 20.491], [3.159, 6.786, 24.225], [5.825, 8.54, 23.124], [3.945, 10.17, 20.493], [10.371, 8.526, 20.884], [0.355, 5.094, 20.985], [1.54, 1.592, 19.266], [10.052, 9.112, 16.9], [5.487, 8.348, 12.846], [8.818, 5.5, 14.548], [8.021, 3.067, 18.966], [8.326, 3.796, 15.068], [4.817, 7.336, 15.483], [1.666, 8.54, 13.061], [3.967, 6.795, 17.003], [5.372, 10.458, 19.02], [4.476, 3.185, 17.205], [7.864, 3.019, 16.823], [7.626, 4.863, 17.372], [3.952, 4.853, 16.656], [2.873, 6.431, 18.797], [10.419, 0.469, 18.801], [10.041, 6.231, 15.76], [2.903, 3.334, 18.829], [7.221, 1.164, 17.472], [5.45, 6.524, 18.707], [8.698, 10.458, 16.682], [3.464, 8.899, 14.011], [6.642, 8.643, 14.878], [8.363, 1.531, 20.908], [3.017, 1.557, 20.745], [2.247, 7.039, 16.313], [3.754, 10.234, 16.945]]}, "structure_after_r2SCAN": {"cell_angstrom": [10.5, 10.5, 30.0], "elements": "O Si O O Si Si O O O O O Si O Si O Si O O Si O O O O Si Si O Si O Si O Si O O O Si Si O O Si O O O Si O Si O Si Si Si O O O Si Si O O O Si O O O O O O O Si O O O O O O O O O Hf Hf O O O O O O O O Hf O O O O O O O Hf O O O O O O Hf Hf O O O O Hf O Hf Hf O O O Hf Hf O O O O Hf O O O Hf O Hf O O O Hf Hf Hf O Hf O Hf O Hf Hf Hf Hf O O Hf O O Nb O O O O Nb O Nb Nb O O O O O O O O Nb Dy Dy O O O Nb", "tags": "10000011001001100010110110111100101010111001000100110000111000100000101021221112222212211222121221111221111112211112122111212222222222111122111111111111111111111111111111", "positions_angstrom": [[8.592, 9.241, 9.751], [5.124, 1.172, 6.373], [5.323, 3.706, 8.711], [8.865, 1.651, 6.075], [7.66, 2.62, 6.594], [10.136, 1.412, 7.046], [8.141, 1.262, 12.462], [3.879, 0.507, 10.547], [8.237, 4.099, 6.342], [4.528, 6.225, 8.717], [9.931, 8.98, 11.944], [8.641, 9.618, 8.202], [7.549, 8.554, 5.351], [3.912, 1.084, 12.104], [3.263, 2.576, 12.05], [0.167, 6.698, 8.737], [8.772, 8.165, 7.5], [3.753, 8.69, 9.178], [2.923, 10.043, 9.62], [9.89, 0.076, 7.924], [9.925, 4.161, 10.381], [5.448, 1.319, 12.656], [0.75, 8.021, 7.94], [9.128, 8.182, 10.857], [0.939, 9.572, 12.079], [2.434, 0.303, 8.236], [6.403, 8.364, 11.442], [7.84, 7.618, 11.698], [2.455, 3.534, 11.051], [3.393, 4.445, 10.144], [5.025, 7.752, 8.761], [9.002, 6.321, 5.532], [6.421, 1.882, 10.4], [10.246, 2.674, 8.074], [9.717, 1.492, 12.087], [6.013, 2.256, 8.907], [0.439, 0.562, 12.603], [3.163, 4.462, 7.313], [10.444, 2.765, 9.673], [1.532, 4.55, 11.926], [6.674, 9.945, 11.387], [3.552, 1.296, 5.992], [1.809, 5.321, 7.011], [3.229, 0.068, 13.096], [9.44, 5.14, 6.56], [1.423, 5.681, 8.564], [2.34, 0.419, 6.626], [10.428, 4.351, 11.932], [8.935, 7.883, 5.892], [7.305, 10.165, 7.478], [1.657, 9.68, 10.589], [10.093, 2.956, 12.672], [4.047, 4.688, 8.705], [1.264, 8.144, 6.391], [5.156, 1.198, 8.01], [0.493, 4.634, 6.291], [6.053, 7.852, 9.968], [6.722, 1.01, 11.719], [9.704, 1.551, 10.449], [9.471, 5.82, 8.038], [0.996, 1.225, 6.221], [10.416, 8.448, 5.488], [9.776, 5.533, 12.833], [2.024, 6.709, 6.145], [6.22, 2.295, 5.882], [6.49, 9.203, 6.43], [7.465, 2.416, 8.198], [5.609, 8.139, 7.285], [10.116, 7.08, 10.19], [2.268, 9.375, 6.104], [1.523, 2.657, 10.046], [5.518, 10.246, 5.695], [4.649, 4.929, 24.223], [5.822, 4.832, 20.555], [7.134, 10.178, 22.455], [8.608, 3.178, 23.842], [9.791, 6.622, 20.089], [5.733, 8.369, 20.428], [6.275, 2.817, 15.897], [1.884, 3.175, 22.456], [4.651, 8.427, 24.219], [7.131, 3.179, 22.46], [9.856, 3.186, 22.255], [4.652, 1.428, 24.22], [8.061, 6.974, 19.089], [6.019, 4.929, 22.75], [4.609, 10.18, 22.262], [9.646, 1.73, 16.213], [8.635, 10.081, 14.716], [1.884, 6.674, 22.458], [2.209, 1.423, 24.27], [9.904, 1.43, 24.208], [0.593, 1.45, 20.628], [0.77, 4.925, 22.741], [4.669, 8.318, 17.588], [7.463, 8.429, 24.271], [2.208, 4.922, 24.271], [3.701, 1.475, 16.479], [0.446, 6.405, 18.431], [5.74, 1.504, 20.646], [1.822, 4.866, 18.981], [0.773, 8.424, 22.739], [4.605, 6.68, 22.264], [0.551, 3.247, 18.659], [8.621, 4.87, 20.32], [3.244, 4.941, 20.403], [7.21, 5.017, 18.894], [3.19, 8.348, 20.381], [6.653, 8.398, 18.469], [0.774, 1.424, 22.738], [7.464, 1.427, 24.27], [2.853, -0.148, 18.53], [7.982, 9.806, 19.29], [9.756, 10.272, 20.122], [4.4, 3.178, 20.206], [2.209, 8.426, 24.27], [7.957, 6.767, 14.643], [7.133, 6.678, 22.46], [1.886, 10.175, 22.453], [1.144, 7.475, 16.762], [5.061, 9.795, 15.313], [2.497, 9.237, 16.093], [9.902, 4.93, 24.216], [9.65, 3.122, 20.145], [9.904, 8.426, 24.211], [8.61, 6.676, 23.843], [4.604, 3.183, 22.265], [9.856, 6.679, 22.254], [7.462, 4.928, 24.273], [3.354, 3.174, 23.849], [8.61, 10.176, 23.84], [6.021, 1.427, 22.748], [9.86, 10.178, 22.254], [3.356, 10.174, 23.846], [7.513, 8.933, 16.758], [7.078, 1.215, 19.132], [5.686, 3.06, 18.526], [4.278, 6.752, 20.076], [3.356, 6.674, 23.849], [6.022, 8.428, 22.748], [4.146, 10.081, 20.156], [10.558, 8.44, 20.531], [0.586, 4.974, 20.607], [1.744, 1.492, 18.908], [10.305, 8.888, 16.656], [5.462, 8.15, 12.735], [9.221, 5.535, 14.648], [8.19, 2.981, 18.638], [8.623, 3.752, 14.811], [5.384, 7.129, 15.305], [1.639, 8.493, 13.025], [4.314, 6.528, 16.595], [5.469, 10.396, 18.559], [4.709, 2.967, 16.847], [8.18, 2.904, 16.474], [8.057, 4.803, 17.048], [4.133, 4.604, 16.273], [2.986, 6.413, 18.264], [10.563, 0.373, 18.427], [10.633, 6.148, 15.706], [3.094, 3.21, 18.462], [7.536, 1.038, 17.141], [5.657, 6.307, 18.37], [9.045, 10.303, 16.418], [3.515, 8.616, 13.881], [6.902, 8.65, 14.546], [8.546, 1.431, 20.536], [3.195, 1.481, 20.401], [2.754, 6.87, 15.621], [3.988, 10.016, 16.796]]}, "notes_on_the_results": {"known_limit": "Where our DFT code holds a lanthanide's 4f shell in the core, it uses pslibrary's PAW files with an added f projector. That projector was set by agreement with VASP, so a repeat in VASP isn't wholly independent. "}, "run_times": ["melt and quench of 2 cells with the learned potential PET-MAD, 64 runs (170 atoms): 2,602 to 6,623 s each on 4 vCPUs (AMD EPYC, Intel Xeon).", "r²SCAN relaxation in our DFT code, 128 runs (170 atoms): 112 to 731 s each on 16 vCPUs (AMD EPYC, Intel Xeon).", "HSE06 single point in our DFT code, 4 runs (170 atoms): 587 to 910 s each on 16 vCPUs (AMD EPYC, Intel Xeon)."]}